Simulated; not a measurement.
{"formula": "Ni2Pt6Al", "space_group": "C2/m", "property": "relaxed structure and formation energy", "method": {"name": "r²SCAN", "program": "our DFT code", "known_error": "On magnetic metals in our tests, it missed measured formation enthalpies by 0.08 eV per atom and volumes by 2% on average. Its competing phases and elements may have used any of our builds. Put on one zero, their energies agreed within 0.13 meV per atom in nine of ten, but about one magnetic run in fifty ended in another state."}, "notes": ["A learned potential took the relaxation's first steps, and DFT finished it. No distortion of lower symmetry was looked for, except any that an order of spins or orbitals brings, so the crystal may be unstable against one.", "The values with spin–orbit coupling rest on a further run, with no atom moved and the spins started along c. All the others leave it out. In our tests on six compounds, our DFT code and VASP differed by 0.01 eV per atom on average in the coupling's effect on the formation energy.", "The hull is built from a list of measured and predicted phases of these elements, in the same method. Most of those were relaxed by a learned potential and then loosely by DFT, which in a few left the potential's cell as it was.", "In our tests the cohesive energies of 22 transition metals missed by 0.4 eV per atom on average, and a compound carries its elements' errors in proportion.", "The states at the Fermi level are averaged over about 0.1 eV.", "A label such as Pt1 counts that element's sites, in the structure's order.", "The formation energy is relative to ferromagnetic fcc Ni, fcc Pt and fcc Al.", "r²SCAN can give a metal moments that are too large, or that the real one lacks, and can choose the wrong order."], "structure": {"cell": {"a": 8.441, "b": 3.891, "c": 8.059, "beta": 105.44}, "sites": [["Ni", "4i", 0.3252, 0, 0.7702], ["Pt", "4i", 0.0052, 0, 0.3158], ["Pt", "4i", 0.3361, 0, 0.4461], ["Pt", "4i", 0.3389, 0, 0.0999], ["Al", "2a", 0, 0, 0]], "relaxed_in": "r²SCAN", "before_relaxation": {"source": "a calculated one from the Alexandria database", "space_group": "C2/m", "cell": {"a": 8.488, "b": 3.917, "c": 8.124, "beta": 105.45}, "sites": [["Ni", "4i", 0.3262, 0, 0.7724], ["Pt", "4i", 0.0032, 0, 0.3172], ["Pt", "4i", 0.335, 0, 0.445], ["Pt", "4i", 0.3384, 0, 0.1015], ["Al", "2a", 0, 0, 0]]}}, "values": {"formation_energy_eV_per_atom": -0.372, "energy_above_hull_meV_per_atom": 30, "cohesive_energy_eV_per_atom": 5.59, "band_gap_eV": 0.0, "states_at_fermi_level_per_eV_per_atom": 0.61, "unenhanced_sommerfeld_coefficient_mJ_per_K2_per_mol_of_atoms": 1.44, "density_g_per_cm3": 17.12, "volume_Å3_per_atom": 14.17, "magnetic_order": "ferromagnetic", "kind_of_order_is_decided_in_this_method": true, "net_moment_μB_per_formula_unit": 2.61, "formation_energy_with_spin_orbit_eV_per_atom": -0.354, "band_gap_with_spin_orbit_eV": 0.0, "states_at_fermi_level_with_spin_orbit_per_eV_per_atom": 0.66, "dimensions_of_bonding": 3, "is_polar": false, "nearest_neighbours_Å": {"Pt–Al": 2.53, "Ni–Pt": 2.62}, "neighbours": {"Ni": "10 Pt at 2.62 to 2.75 Å and 2 Al at 2.82 Å [cuboctahedron]", "Pt1": "1 Al at 2.53 Å, 3 Ni (2 at 2.62 and 1 at 2.69 Å) and 8 Pt at 2.71 to 2.99 Å [cuboctahedron]", "Pt2": "3 Ni (1 at 2.64 and 2 at 2.72 Å) and 9 Pt at 2.67 to 2.81 Å [cuboctahedron]", "Pt3": "3 Al (2 at 2.62 and 1 at 2.76 Å), 4 Ni (1 at 2.63 and 3 at 2.75 Å) and 5 Pt (2 at 2.71, 2 at 2.74 and 1 at 2.80 Å) [cuboctahedron]", "Al": "8 Pt (2 at 2.53, 4 at 2.62 and 2 at 2.76 Å) and 4 Ni at 2.82 Å [cuboctahedron]"}, "shortest_distances_of_other_pairs_Å": {"Ni–Ni": 3.89, "Al–Al": 3.89}, "lowest_mixture_of_other_formulas": [{"formula": "NiPt4Al", "space_group": "Cmmm", "share_of_atoms": 0.667, "formation_energy_eV_per_atom": -0.541, "structure_is_by_analogy": true}, {"formula": "NiPt2", "space_group": "I4/mmm", "share_of_atoms": 0.333, "formation_energy_eV_per_atom": -0.125, "structure_is_from": "Alexandria"}], "energy_above_that_mixture_meV_per_atom": 30}, "notes_on_the_results": {"notes": ["Another structure of this formula, one from Alexandria in space group P4_2/mnm, lies 19 meV per atom below the crystal. That structure has a formation energy of −0.391 eV per atom and 14.1 Å³ per atom, and is listed with 18 atoms in its primitive cell. On its own mesh of k-points, that structure's gap is zero in r²SCAN."]}, "run_times": {"relaxation_and_ground_state": ["The learned potential PET-OMat, first guess at the structure, which DFT may not use (9 atoms): 7 s on 4 vCPUs (AMD EPYC).", "Our DFT code, r²SCAN single point, 2 runs (9 atoms): 15 s (72 k-points, spin-polarised) and 18 s (384 k-points, light settings) on 4 vCPUs (AMD EPYC).", "Our DFT code, r²SCAN single point, 17 runs (spin-polarised): from 10 s (9 atoms, 384 k-points, light settings) to 69 s (36 atoms, 144 k-points, light settings) on 16 vCPUs, summing to 7.8 min.", "Our DFT code, r²SCAN relaxation, 2 runs (spin-polarised): 14 s (9 atoms, 300 k-points, 5 steps) and 34 s (18 atoms, 160 k-points, 4 steps) on 16 vCPUs (AMD EPYC).", "Our DFT code, r²SCAN single point with band energies (9 atoms, 784 k-points, bands at 432 k-points, spin-polarised): 52 s on 16 vCPUs (AMD EPYC).", "Our DFT code, r²SCAN single point with density of states (9 atoms, 192 k-points, 1,536-point k-mesh for the density of states, spin-polarised): 18 s on 16 vCPUs (AMD EPYC).", "Our DFT code, r²SCAN+SOC single point with density of states (9 atoms, 192 k-points, 1,536-point k-mesh for the density of states): 76 s on 16 vCPUs (AMD EPYC).", "Together these used 3.0 vCPU-hours."]}}